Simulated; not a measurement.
{"formula": "Sr2Zn3", "space_group": "Cmcm", "property": "plasma frequency and Fermi velocity", "method": {"name": "r²SCAN", "program": "The DFT code and BoltzTraP2 26.3.1", "known_error": "In our tests on 28 metals, its plasma frequencies missed the measured ones by 13% in the median and were mostly too high, most of all in the magnets Fe and FeSn, at 1.7 and 2.6 times the measured."}, "notes": ["BoltzTraP2 interpolated the bands from 927 irreducible k-points. The sums over the Fermi surface are at 300 K, without spin–orbit coupling. The plasma frequency is Drude's, unscreened. All electrons are taken to have one mean free path λ, which isn't calculated. Correlations that make electrons heavier are left out."], "values": {"plasma_frequency_eV": 4.13, "rms_fermi_velocity_1e5_m_per_s": 4.76, "resistivity_times_mean_free_path_1e-16_ohm_m2": 15.6, "lowest_plasma_frequency_eV": 3.4, "highest_plasma_frequency_eV": 4.69, "resistivity_times_mean_free_path_along_best_axis_1e-16_ohm_m2": 12.5, "resistivity_times_mean_free_path_along_worst_axis_1e-16_ohm_m2": 22.6}, "structure": {"cell": {"a": 4.411, "b": 27.96, "c": 4.491}, "sites": [["Sr", "4c", 0, 0.0681, 0.25], ["Sr", "4c", 0, 0.7983, 0.25], ["Zn", "4c", 0, 0.3847, 0.25], ["Zn", "4c", 0, 0.4768, 0.25], ["Zn", "4c", 0, 0.6628, 0.25]], "relaxed_in": "r²SCAN", "starting_structure": "a calculated one from the Alexandria database"}, "ground_state": {"method": "r²SCAN", "program": "dft", "energy_above_hull_meV_per_atom": 2, "magnetic_order": "none"}, "notes_on_the_results": {"notes": ["The plasma frequency is 4.69 eV along c, 4.20 along a and 3.40 along b, with a root mean square of 4.13. On their own k-mesh, these sums have 0.80 states per eV and atom at the Fermi level.", "The resistivity times λ is 12.5 × 10⁻¹⁶ Ω m² along c, 14.8 along a and 22.6 along b, with a harmonic mean of 15.6."]}, "run_times": {"this_property": ["r²SCAN single point with band energies, 8 runs (10 atoms, 243 k-points): from 12 s (bands at 85 k-points) to 22 s (bands at 417 k-points) on 16 vCPUs (AMD EPYC), summing to 2.3 min.", "BoltzTraP2, band interpolation and Boltzmann transport, 4 runs (10 atoms): from 5 s (10 bands, 85 irreducible k-points) to 9 s (11 bands, 927 irreducible k-points) on 4 vCPUs (AMD EPYC), summing to 27 s.", "Together these used 39 vCPU-minutes."]}}